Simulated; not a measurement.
{"formula": "BaAlSi4O3N5", "space_group": "Cmc2_1", "property": "electronic permittivity and Born charges", "method": {"name": "HSE06 perturbation theory, with the ions held, on the structure from r²SCAN", "program": "dft", "known_error": "In our tests of HSE06 on 19 crystals without moments, the electronic permittivity was typically 2% from the measured one, and at worst 35% too low."}, "notes": ["The indices and the reflectance, at normal incidence, hold well below the gap and above the vibrations, and the polarisability is by Clausius and Mossotti's relation. A single permittivity is a mean over directions, and the single index and the reflectance follow from the mean electronic permittivity. The principal indices are listed lowest first, and the birefringence is their spread.", "Tensors have x along a and y in the plane of a and b, and a Born tensor is that of the atom at its site's listed position, with a row for each direction of the field. An element's sites are numbered in the structure's order.", "The structure's stability wasn't tested in HSE06.", "The remaining notes are on the crystal's structure and ground state.", "The gap in r²SCAN is typically 20 to 30% too narrow, by our tests."], "structure": {"cell": {"a": 5.631, "b": 13.701, "c": 9.377}, "sites": [["Ba", "4a", 0, 0.0274, 0], ["Al", "4a", 0, 0.4714, 0.2712], ["Si", "4a", 0, 0.2891, 0.0607], ["Si", "4a", 0, 0.2976, 0.5029], ["Si", "8b", 0.2488, 0.3279, 0.7826], ["O", "4a", 0, 0.4, 0.1165], ["O", "8b", 0.2471, 0.4468, 0.7622], ["N", "4a", 0, 0.1999, 0.3788], ["N", "4a", 0, 0.2908, 0.875], ["N", "4a", 0, 0.4076, 0.4349], ["N", "8b", 0.2484, 0.2235, 0.1139]], "relaxed_in": "r²SCAN", "starting_structure": "a calculated one from the Open Quantum Materials Database"}, "values": {"electronic_permittivity": 3.37, "refractive_index": 1.84, "principal_refractive_indices": [1.793, 1.834, 1.878], "birefringence": 0.085, "reflectance_below_the_gap": 0.087, "electronic_polarisability_Å3_per_formula_unit": 19.0, "electronic_permittivity_tensor": [[3.53, 0, 0], [0, 3.21, 0], [0, 0, 3.36]], "born_charges_e": [{"site": "Ba", "mean": 2.73, "tensor": [[3.15, 0, 0], [0, 2.53, 0.55], [0, 0.45, 2.51]]}, {"site": "Al", "mean": 2.75, "tensor": [[2.07, 0, 0], [0, 3.31, -0.22], [0, -0.21, 2.86]]}, {"site": "Si1", "mean": 3.25, "tensor": [[3.23, 0, 0], [0, 3.17, -0.38], [0, -0.11, 3.34]]}, {"site": "Si2", "mean": 3.09, "tensor": [[3.1, 0, 0], [0, 3.0, 0.07], [0, 0.06, 3.17]]}, {"site": "Si3", "mean": 3.12, "tensor": [[3.37, -0.13, -0.04], [-0.13, 2.72, -0.12], [-0.14, 0.12, 3.27]]}, {"site": "O1", "mean": -1.97, "tensor": [[-1.23, 0, 0], [0, -2.6, -0.55], [0, -0.66, -2.09]]}, {"site": "O2", "mean": -2.04, "tensor": [[-1.81, 0.3, 0.04], [0.31, -2.6, -0.08], [0.08, -0.15, -1.71]]}, {"site": "N1", "mean": -2.39, "tensor": [[-2.7, 0, 0], [0, -2.08, -0.63], [0, -0.61, -2.4]]}, {"site": "N2", "mean": -2.35, "tensor": [[-2.77, 0, 0], [0, -1.43, 0.48], [0, 0.36, -2.86]]}, {"site": "N3", "mean": -2.34, "tensor": [[-2.23, 0, 0], [0, -2.58, 0.58], [0, 0.59, -2.22]]}, {"site": "N4", "mean": -2.45, "tensor": [[-2.87, 0.48, 0.26], [0.45, -1.78, 0.29], [0.24, 0.35, -2.71]]}]}, "ground_state": {"method": "r²SCAN", "program": "dft", "energy_above_hull_meV_per_atom": 40, "magnetic_order": "none"}, "run_times": {"this_property": ["HSE06 single point (28 atoms, 12 k-points): 16 s on 16 vCPUs (AMD EPYC).", "HSE06 DFPT permittivity and Born charges with their ground state (28 atoms, 12 k-points, further k-points of its own for the field's response): 71 s on 16 vCPUs (AMD EPYC).", "Together these used 23 vCPU-minutes."]}}